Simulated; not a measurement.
{"title": "Diffusion of B through Pd₂Si, as an interstitial", "series": ["B in silicides, between the sites", "Light impurities in Pd₂Si, between the sites"], "method": "Plane-wave PAW DFT in VASP 6.6.1, in a neutral periodic cell of the ideal crystal, of fixed size, with no spin–orbit coupling. The supercells have no spin, though PBEsol tested the guest's main structures for a moment. The learned potentials PET-OMat-S 1.0 and PET-MAD-S 1.6 proposed structures and shaped the optimiser's steps, and give none of the values. r²SCAN relaxed them with quicker settings: a coarse 2×2×2 k-mesh, a smearing of 0.2 eV, a cutoff of 400 eV, and softer PAW datasets, some with fewer semicore shells. Those also gave the guest's force constants, by central differences with the host held still. Its final energies are single points at 500 eV, with the recommended or harder datasets, on a 5×5×4 mesh in the coarse mesh's density (Harris's energy), extrapolated from a smearing of 0.1 eV to none. For those each structure was given any symmetry that it had within 0.1 Å, and stretched to those datasets' lattice, which was relaxed at 800 eV. r²SCAN+rVV10, PBEsol and RPBE gave single points at those structures on the coarse mesh, stretched to each one's own lattice (for r²SCAN+rVV10 only to first order, by the pressure), and take r²SCAN's correction for the mesh and its force constants. Each relaxed its own gases and elements.", "search": "Between them the potentials found 17 forms and tried 138 paths. r²SCAN's runs on those that could matter numbered 26 for single points, 4 for relaxations and 2 for searches for saddles. Each new saddle that converged was followed down to its ends. Twenty random cases were searched again, harder and from another seed but with the same potentials. They gave no path that was over 0.02 eV (1%) lower. The guest may push out a host atom that stays near, but the crystal has no other defect. In a real film, grain boundaries are often much faster than the lattice.", "definitions": "A migration barrier is the highest saddle of the lowest path found on which the guest can travel without end in those directions, over its lowest form. Directions are on the conventional cell's three axes. The diffusivity is a lone interstitial's, from harmonic transition-state theory for each hop found, summed over the crystal's network of them. It counts only the guest's own vibrations, and leaves out the host's, tunnelling, recrossing, expansion, melting and changes of phase. The theory fails where a barrier is under a few kT, and an error of 0.1 eV is 0.75 decades at 400 °C. The activation energy and D₀ are those of the tangent to ln D against 1/kT. The permeability is the interstitials' steady flux times a film's thickness, with 1 bar of each named gas on one side and no guest on the other. It assumes a dilute solution, surfaces in equilibrium with the gases, and that no compound of the guest forms, so under a reactive gas it's only a coefficient, to be scaled down to the guest's real activity. A relaxation volume is the defect's swelling of the crystal at a fixed shape: the rise in the cell's pressure times its volume, over the bulk modulus for an even scaling of the perfect crystal. A free crystal's can differ much where the crystal is anisotropic or its atoms shift under pressure, and a small one even in sign. The strain energy is roughly what the even swelling would release, and hasn't been taken off.", "known_errors": "The main method was set against measurements of B, C, N or O in compounds: 1 of its activation energies was off by 8% (0.17 eV too high). That had too few cases for a verdict. Any other quantity here is unchecked. In tests, a still finer mesh moved barriers by up to 0.04 eV (3%) in eight cases, harder datasets at 600 eV by up to 0.01 eV (1%) in six, and a self-consistent density by as much in five. The fine mesh's own correction can be 0.2 eV (about 10%), so the path that the coarse one chose may not be quite the lowest. The cell's size wasn't tested. Relaxation volumes come from the coarse mesh, and were up to 12% off for five interstitials, and probably about 20% for copper's vacancy, though one doubtful test gave 50%. A hop that seemed to lie well under the highest had only one single point, which can miss its top.", "host": {"name": "Pd₂Si", "structure": "Fe₂P type", "space_group": "P-62m (189)", "r²SCAN lattice constants, Å": [6.475, 6.475, 3.509], "r²SCAN bulk modulus, under a uniform stretch with no relaxation, GPa": 197, "supercell": "108 sites, about 11 Å or more from their images", "formation energy, eV per atom": {"r²SCAN": -0.69, "r²SCAN+rVV10": -0.7, "PBEsol": -0.76, "RPBE": -0.66}, "r²SCAN mean Bader charges, e": {"Pd": -0.39, "Si": 0.77}}, "traps": "In r²SCAN, the Si vacancy binds this guest by 1.54 eV. Such traps lower the effective diffusivity, but not the steady permeation by interstitials.", "values": {"migration barrier in all three dimensions, eV": {"static": {"r²SCAN": 1.25, "r²SCAN+rVV10": 1.34, "PBEsol": 1.38, "RPBE": 1.1}, "with zero-point energies": {"r²SCAN": 1.25, "r²SCAN+rVV10": 1.33, "PBEsol": 1.37, "RPBE": 1.1}}, "agreement": "r²SCAN, r²SCAN+rVV10, PBEsol and RPBE put the lowest static barrier from 1.10 to 1.34 eV, a spread of 19% of r²SCAN's value.", "diffusivity in the fastest direction": {"direction, in r²SCAN at 400 °C": "All lie within 0.2 decades.", "log₁₀ D, with D in m²/s": {"100 °C": {"r²SCAN": -22.9, "r²SCAN+rVV10": -24.1, "PBEsol": -24.1, "RPBE": -20.9}, "400 °C": {"r²SCAN": -15.5, "r²SCAN+rVV10": -16.2, "PBEsol": -16.3, "RPBE": -14.4}, "800 °C": {"r²SCAN": -12.2, "r²SCAN+rVV10": -12.6, "PBEsol": -12.6, "RPBE": -11.5}}, "activation energy at 400 °C, eV": {"r²SCAN": 1.21, "r²SCAN+rVV10": 1.3, "PBEsol": 1.3, "RPBE": 1.07}, "log₁₀ D₀ at 400 °C, with D₀ in m²/s": {"r²SCAN": -6.4, "r²SCAN+rVV10": -6.4, "PBEsol": -6.5, "RPBE": -6.5}}, "diffusivity in the slowest direction": {"direction, in r²SCAN at 400 °C": "All lie within 0.2 decades.", "log₁₀ D, with D in m²/s": {"100 °C": {"r²SCAN": -23.1, "r²SCAN+rVV10": -24.3, "PBEsol": -24.8, "RPBE": -21.1}, "400 °C": {"r²SCAN": -15.7, "r²SCAN+rVV10": -16.3, "PBEsol": -16.6, "RPBE": -14.5}, "800 °C": {"r²SCAN": -12.3, "r²SCAN+rVV10": -12.7, "PBEsol": -12.9, "RPBE": -11.5}}, "activation energy at 400 °C, eV": {"r²SCAN": 1.23, "r²SCAN+rVV10": 1.31, "PBEsol": 1.35, "RPBE": 1.08}, "log₁₀ D₀ at 400 °C, with D₀ in m²/s": {"r²SCAN": -6.5, "r²SCAN+rVV10": -6.5, "PBEsol": -6.5, "RPBE": -6.4}}, "log₁₀ of the permeability in the fastest direction, in atoms m⁻¹ s⁻¹": {"under B₂H₆ and H₂": {"100 °C": {"r²SCAN": -1.7, "r²SCAN+rVV10": -1.5, "PBEsol": -1.7, "RPBE": 0.5}, "400 °C": {"r²SCAN": 11.4, "r²SCAN+rVV10": 11.5, "PBEsol": 11.4, "RPBE": 12.6}, "800 °C": {"r²SCAN": 17.7, "r²SCAN+rVV10": 17.7, "PBEsol": 17.6, "RPBE": 18.4}}}}, "the lowest form, in r²SCAN": {"form": "The guest lies 1.75 Å from the nearest site, which is one of Si.", "guest's nearest atoms' distances, Å": {"Si": [2.1, 2.1], "Pd": [2.15, 2.15, 2.15]}, "guest's Bader charge, e": -0.55, "guest's Bader volume, Å³": 9.3, "quanta of the guest's vibrations, meV": [51, 51, 66], "relaxation volume, Å³": 6.9, "strain energy of the fixed cell, eV": 0.02, "atoms around the guest (x y z from it, Å)": "Si 0.00 0.00 2.10; Si 0.00 0.00 -2.10; Pd -0.70 -2.03 0.00; Pd -1.41 1.62 0.00; Pd 2.11 0.41 0.00; Pd -2.35 -0.40 1.73; Pd 1.52 -1.83 1.73; Pd 0.83 2.23 1.73; Pd -2.35 -0.40 -1.73; Pd 1.52 -1.83 -1.73; Pd 0.83 2.23 -1.73"}, "the highest saddle for travel in all three dimensions, in r²SCAN": {"on a hop in which": "the guest moves 2.25 Å and an atom of Si moves 1.3 Å", "form": "The guest lies 1.36 Å from the nearest site, which is one of Si. Site with no atom of its own within 0.7 Å: Si (1.4 Å from the guest). An atom of Si (2.1 Å from the guest) lies off the sites, or shares one.", "guest's nearest atoms' distances, Å": {"Pd": [2.0, 2.05, 2.09, 2.12], "Si": [2.06, 2.51]}, "guest's Bader charge, e": -0.09, "guest's Bader volume, Å³": 7.9, "quanta of the guest's vibrations across the path, meV": [75, 83], "relaxation volume, Å³": 13.5, "strain energy of the fixed cell, eV": 0.07, "atoms around the guest (x y z from it, Å)": "Pd -0.43 -0.62 -1.85; Pd -1.42 1.48 0.11; Si 1.06 1.17 1.31; Pd 1.71 -1.19 0.09; Pd -0.51 -0.65 1.95; Si -2.36 -0.85 0.06; Pd -0.76 -2.72 0.07; Si 0.93 -2.77 -1.71; Pd 0.23 3.03 -1.72; Si 0.93 -2.80 1.87"}, "path": {"about": "These hops can be repeated without end, with any steps between forms that differ by under 0.35 Å, which are taken to have no barrier and aren't listed. Energies here are r²SCAN's with the quicker settings, which can be 0.1 eV or more off, over form A, which is the lowest. A form with no energy wasn't fully relaxed in DFT, and its shape may be a learned potential's.", "forms": {"A": {"energy, eV": 0.0, "form": "The guest lies 1.75 Å from the nearest site, which is one of Si.", "guest's nearest atoms' distances, Å": {"Si": [2.1, 2.1], "Pd": [2.15, 2.15, 2.15]}}, "B": {"energy, eV": null, "form": "The guest lies 1.76 Å from the nearest site, which is one of Pd.", "guest's nearest atoms' distances, Å": {"Pd": [2.09, 2.11, 2.22, 2.44, 2.44], "Si": [2.18, 2.18]}}, "C": {"energy, eV": 0.13, "form": "The guest lies 1.06 Å from the nearest site, which is one of Si. Site with no atom of its own within 0.7 Å: Si (1.1 Å from the guest). An atom of Si (2.4 Å from the guest) lies off the sites, or shares one.", "guest's nearest atoms' distances, Å": {"Pd": [2.17, 2.17, 2.17, 2.43, 2.43, 2.43], "Si": [2.35, 2.53]}}, "D": {"energy, eV": null, "form": "The guest lies 1.75 Å from the nearest site, which is one of Pd.", "guest's nearest atoms' distances, Å": {"Pd": [2.03, 2.03, 2.14, 2.22, 2.22], "Si": [2.12, 2.13]}}}, "hops": [{"from": "A", "to": "B", "top, eV": null, "note": "No saddle was shown to join these forms. The path is a learned potential's or a straight one, which DFT checked only by single points."}, {"from": "B", "to": "C", "top, eV": null, "note": "No saddle was shown to join these forms. The path is a learned potential's or a straight one, which DFT checked only by single points."}, {"from": "C", "to": "D", "in which": "the guest moves 2.25 Å and an atom of Si moves 1.3 Å", "top, eV": 1.27}, {"from": "D", "to": "C", "in which": "the guest moves 2.25 Å and an atom of Si moves 1.3 Å", "top, eV": 1.27}, {"from": "C", "to": "B", "top, eV": null, "note": "No saddle was shown to join these forms. The path is a learned potential's or a straight one, which DFT checked only by single points."}, {"from": "B", "to": "A", "top, eV": null, "note": "No saddle was shown to join these forms. The path is a learned potential's or a straight one, which DFT checked only by single points."}]}, "run_times": ["a perfect crystal, relaxed in r²SCAN in VASP, 5 runs (1 to 12 atoms): 72 to 520 s each on 32 vCPUs (AMD EPYC, Intel Xeon).", "a perfect crystal, relaxed in PBEsol in VASP, 4 runs (1 to 12 atoms): 35 to 534 s each on 32 vCPUs (AMD EPYC, Intel Xeon).", "a perfect crystal, relaxed in RPBE in VASP, 4 runs (1 to 12 atoms): 33 to 388 s each on 32 vCPUs (AMD EPYC, Intel Xeon).", "a perfect crystal, relaxed in r²SCAN+rVV10 in VASP, 4 runs (1 to 12 atoms): 38 to 1,070 s each on 32 vCPUs (AMD EPYC, Intel Xeon).", "a reference gas, relaxed in r²SCAN in VASP, with its vibrations, 2 runs (2 to 8 atoms): 197 to 926 s each on 16 vCPUs (AMD EPYC).", "a reference gas, relaxed in PBEsol in VASP, with its vibrations, 2 runs (2 to 8 atoms): 195 to 347 s each on 16 vCPUs (AMD EPYC).", "a reference gas, relaxed in RPBE in VASP, with its vibrations, 2 runs (2 to 8 atoms): 90 to 338 s each on 16 vCPUs (AMD EPYC).", "a reference gas, relaxed in r²SCAN+rVV10 in VASP, with its vibrations, 2 runs (2 to 8 atoms): 550 to 2,376 s each on 16 vCPUs (AMD EPYC).", "single points in r²SCAN and r²SCAN+rVV10 in VASP, with Bader charges by critic2, and r²SCAN's levels on the fine mesh, 5 runs (108 to 109 atoms): 1,792 to 6,530 s each on 32 vCPUs (AMD EPYC, Intel Xeon).", "a PBEsol single point in VASP, on the coarse mesh, 5 runs (108 to 109 atoms): 384 to 723 s each on 16 vCPUs (AMD EPYC).", "a RPBE single point in VASP, on the coarse mesh, 5 runs (108 to 109 atoms): 411 to 646 s each on 16 vCPUs (AMD EPYC, Intel Xeon).", "a search for forms and paths with the learned potential PET-OMat-S 1.0, which only proposes structures (109 atoms): 1,653 s on 8 vCPUs (AMD EPYC).", "a search for forms and paths with the learned potential PET-MAD-S 1.6, which only proposes structures (109 atoms): 3,911 s on 8 vCPUs (Intel Xeon).", "the choice of the next runs, with any further paths from the learned potential PET-OMat-S 1.0, 5 runs: 2 to 61 s each on 4 vCPUs (AMD EPYC).", "a r²SCAN single point in VASP, to screen a proposed structure, 26 runs (109 atoms): 464 to 1,126 s each on 16 vCPUs (AMD EPYC, Intel Xeon).", "a r²SCAN relaxation in VASP, with the guest's force constants, 4 runs (109 atoms): 1,871 to 7,389 s each on 32 vCPUs (AMD EPYC, Intel Xeon).", "a r²SCAN search for a saddle in VASP, with the guest's force constants and a descent to its ends, 2 runs (109 atoms): 6,174 to 6,298 s each on 32 vCPUs (Intel Xeon).", "PBEsol single points in VASP, with and without spin, 2 runs (109 atoms): 1,086 to 1,354 s each on 16 vCPUs (AMD EPYC, Intel Xeon)."]}